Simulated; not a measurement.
{"material": "amorphous AlN", "defect": "Ir in place of Al", "method": "These results are calculated by density functional theory, in the hybrid HSE06 unless a key names another functional. The film is modelled by 6 periodic cells, with no surface, which were chosen from 12 for a low energy and a wide gap. First the learned potential PET-MAD-S 1.6 quenched them from the melt at about 100 K/ps, with springs to keep hot anions from pairing. r²SCAN then aged each by keeping whichever of over 100 local disturbances lowered it, and r²SCAN+rVV10 relaxed it to zero stress. Plain r²SCAN then relaxed its atoms once more. Each site is a random Al atom of a cell. The film only relaxes about the defect, and isn't melted or annealed with it, so an impurity that was there during growth may be bonded otherwise. Our plane-wave PAW DFT code relaxed each charge at fixed volume and spin, first in r²SCAN (500 eV) from distorted starts and from the neighbouring charges' structures, and then in HSE06 (450 eV) from the best of those, at the k-point (¼, ¼, ¼), with Γ too for the band edges. Spin–orbit coupling and zero-point motion are left out. Charged cells have Kumagai and Oba's correction, and vertical levels that of Gake et al., both in our own code, with the film's dielectric constants from perturbation theory in r²SCAN, at Γ in one to three of its cells.", "known_error": "In our tests, mostly on vacancies, H and main-group guests in oxides and nitrides, a site's thermodynamic level in HSE06 moved by 0.05 eV in VASP at the same structures (root mean square), by 0.2 in a cell four times as large, and by 0.2 with 60% more starts, which moved a mean of six sites by 0.1. Most hardly moved, and a few by 1 eV or more. Those starts moved HSE06's vertical levels by 0.4 eV, and formation energies in both HSE06 and r²SCAN by 0.2, apart from two sites in Si₃N₄. Where we compared them, HSE06's gaps of such cells lay from about 1.5 eV under measured ones (SiO₂ and AlN) to about 1 over (Nb₂O₅), so whether a level near an edge is in a real film's gap isn't settled.", "check_against_measurements": "We found no measured level of an identified defect in an amorphous nitride. In HSE06, eleven vertical levels in amorphous oxides were 0.9 eV from measured absorption, photoemission and detrapping energies (root mean square), which misses our bar of 0.6, though an absorption also has the attraction that these leave out. The error in a change was 1.2 eV, against 2.1 for predicting none. HSE06's thermodynamic levels in two silicate glasses failed against redox potentials in melts: under 80% of pairs were in order, and changes were worse than predicting none. A melt compensates each charge and these cells don't, and the errors follow the defect's charge, by about 1 eV for each unit.", "definitions": "A level is the Fermi level at which two relaxed charges are equal in energy, whatever barrier lies between them. A vertical level keeps the atoms of its first charge, and has no attraction between electron and hole. Each method's edges are its own highest filled and lowest empty levels of the same cell with nothing added. They can be tail states, and they and the film's own traps can lie on the miscoordinated atoms that a fast quench leaves. U is the level at which a charge gains an electron less that at which it loses one. It is given only at sites where every carrier is on or beside the defect, and the spin on the Ir changes in both steps with no bond between anions made or broken, so its mean needn't be the difference of the mean levels. A carrier counts as spread if under about half of it lies in a sphere of 15 atoms' volume. So small a cell can't hold a shallow, hydrogen-like state. A state with no unpaired electron is spin-restricted. Each method has its own state of each charge, which is the lowest that it found, except that one with a spread carrier has to be 0.7 eV lower to count, and one with a carrier trapped elsewhere 0.5 eV. Charges that weren't tried can be lower, as the film itself can trap further carriers. A bond is any contact within 0.45 Å of the covalent radii's sum that no third atom bridges at over 80°. Formation energies have the Fermi level at the method's own valence edge, and exchange atoms with fcc Ir and fcc Al. They leave out what the glass itself gained, where undoing the defect shows a gain. If the Ir held all the change, its formal valence would be the charge plus 3. An atom's spin or share is that in its Voronoi cell.", "charges_tried": ["+2", "+1", "0", "−1", "−2"], "site": "1 of 6", "place_angstrom": [3.81, 2.55, 0.87], "bonds_of_the_Al_that_was_there_in_r2scan": "N at 1.83, N at 1.86, N at 1.89, N at 1.92 Å", "the_host_cells_atoms_by_number_of_bonds_in_r2scan": {"Al": {"3": 3, "4": 49, "5": 2}, "N": {"3": 2, "4": 51, "5": 1}}, "structure_before_relaxing_made_from_the_r2scan_host": {"lattice_angstrom": [[10.972, -0.127, -0.09], [-0.129, 10.337, -0.141], [-0.092, -0.14, 10.443]], "positions_angstrom": {"Al1": [5.47, 5.63, 4.34], "Al2": [7.01, 1.34, 4.86], "Al3": [6.74, 2.03, 1.72], "Al4": [10.19, 6.32, 4.29], "Al5": [3.84, 8.6, 9.27], "Al6": [10.75, 4.83, 9.37], "Al7": [0.8, 8.57, 9.4], "Al8": [9.38, 4.44, 1.67], "Al9": [1.65, 6.93, 5.14], "Al10": [2.84, 5.23, 2.66], "Al11": [7.05, 6.81, 0.55], "Al12": [7.99, 4.62, 7.83], "Al13": [0.64, 9.15, 3.95], "Al14": [5.4, 4.92, 1.94], "Al15": [9.89, 7.21, 7.39], "Al16": [7.62, 1.52, 7.86], "Al17": [5.3, 0.27, 7.46], "Al18": [8.82, 9.22, 3.79], "Al19": [3.38, 9.88, 4.87], "Al20": [5.1, 5.78, 8.97], "Al21": [0.51, 3.76, 3.93], "Al22": [2.85, 6.71, 0.05], "Al23": [0.71, 2.56, 0.64], "Al24": [5.67, 0.58, 10.02], "Al25": [2.01, 1.23, 3.03], "Al26": [10.78, 9.93, 0.9], "Al27": [4.61, 7.52, 6.63], "Al28": [10.83, 4.55, 6.49], "Al29": [7.0, 8.49, 8.48], "Al30": [8.34, 4.03, 4.35], "Al31": [1.98, 2.13, 6.27], "Al32": [9.34, 7.15, -0.18], "Al33": [4.79, 7.89, 2.25], "Al34": [5.08, 0.34, 2.57], "Al35": [6.36, 3.67, 9.68], "Al36": [7.57, 9.3, 1.2], "Al37": [2.52, 3.76, 8.76], "Al38": [2.58, 9.75, 1.14], "Al39": [0.64, 7.19, 1.79], "Al40": [4.37, 2.76, 3.86], "Al41": [7.81, 6.54, 2.83], "Al42": [3.14, 4.66, 5.68], "Al43": [10.6, 0.41, 8.47], "Al44": [9.1, 2.41, 10.29], "Al45": [0.74, 9.64, 6.51], "Al46": [8.67, 9.6, 6.28], "Al47": [2.26, 6.15, 7.94], "Al48": [7.73, 6.75, 5.73], "Al49": [2.4, 0.83, 9.16], "Al50": [5.85, 8.85, 4.79], "Al51": [9.99, 1.54, 5.62], "Al52": [9.47, 1.6, 2.7], "Al53": [5.18, 3.38, 6.76], "N54": [8.71, 6.1, 1.23], "N55": [3.77, 8.3, 0.71], "N56": [3.51, 0.99, 1.84], "N57": [4.13, 0.13, 9.01], "N58": [1.88, 8.89, 5.3], "N59": [8.19, 7.98, 7.05], "N60": [5.94, 7.04, 5.39], "N61": [6.19, 1.79, 6.59], "N62": [10.28, 0.98, 10.23], "N63": [6.8, 0.02, 8.61], "N64": [6.06, 4.54, 7.99], "N65": [1.33, 0.89, 7.56], "N66": [0.32, 3.02, 5.7], "N67": [9.24, 0.91, 7.22], "N68": [8.5, 4.9, 6.07], "N69": [7.76, 8.08, 10.09], "N70": [6.0, 5.39, 0.2], "N71": [1.4, 10.07, 10.19], "N72": [8.68, 7.36, 4.2], "N73": [1.93, 4.93, 4.28], "N74": [0.96, 4.72, 8.14], "N75": [0.52, 7.38, 3.55], "N76": [1.17, 9.91, 2.4], "N77": [2.24, 7.64, 8.94], "N78": [10.5, 3.85, 0.26], "N79": [7.4, 9.87, 4.85], "N80": [2.93, 1.44, 4.68], "N81": [0.0, 6.48, 6.11], "N82": [4.41, 6.22, 2.89], "N83": [2.27, 2.5, 10.09], "N84": [6.92, 4.95, 3.31], "N85": [10.84, 8.04, 0.34], "N86": [8.68, 2.14, 4.41], "N87": [3.38, 5.31, 9.24], "N88": [8.44, 2.71, 1.56], "N89": [4.63, 9.35, 6.15], "N90": [3.94, 3.73, 2.26], "N91": [9.92, 4.64, 3.47], "N92": [5.26, 7.59, 8.43], "N93": [9.4, 5.9, 8.72], "N94": [4.79, 4.11, 5.09], "N95": [5.9, 1.79, 3.42], "N96": [3.23, 3.27, 7.09], "N97": [8.01, 3.02, 8.94], "N98": [3.1, 6.41, 6.32], "N99": [10.26, 9.9, 5.0], "N100": [9.12, 10.03, 2.12], "N101": [0.51, 2.34, 2.6], "N102": [4.54, 9.26, 3.49], "N103": [6.39, 0.22, 1.23], "N104": [1.79, 5.93, 1.28], "N105": [6.67, 7.82, 2.07], "N106": [5.6, 2.51, 0.18], "N107": [10.71, 8.84, 7.85], "Ir108": [3.81, 2.55, 0.87]}}, "gap_in_hse06_ev": 3.72, "gap_in_r2scan_ev": 2.96, "levels": [{"charges": "+2/+1", "above_valence_edge_in_hse06_ev": 0.83, "below_conduction_edge_in_hse06_ev": 2.89, "above_valence_edge_in_r2scan_ev": 0.37}, {"charges": "+1/0", "above_valence_edge_in_hse06_ev": 1.8, "below_conduction_edge_in_hse06_ev": 1.93, "above_valence_edge_in_r2scan_ev": 1.32}, {"charges": "0/−1", "above_valence_edge_in_hse06_ev": 2.47, "below_conduction_edge_in_hse06_ev": 1.25, "above_valence_edge_in_r2scan_ev": 1.77}, {"charges": "−1/−2", "above_valence_edge_in_hse06_ev": 3.22, "below_conduction_edge_in_hse06_ev": 0.51, "above_valence_edge_in_r2scan_ev": 2.67}], "vertical_levels": [{"from_charge": "+2", "to_charge": "+1", "above_valence_edge_in_hse06_ev": 1.6, "below_conduction_edge_in_hse06_ev": 2.12}, {"from_charge": "+1", "to_charge": "+2", "above_valence_edge_in_hse06_ev": 0.15, "below_conduction_edge_in_hse06_ev": 3.57}, {"from_charge": "+1", "to_charge": "0", "above_valence_edge_in_hse06_ev": 2.53, "below_conduction_edge_in_hse06_ev": 1.2}, {"from_charge": "0", "to_charge": "+1", "above_valence_edge_in_hse06_ev": 1.1, "below_conduction_edge_in_hse06_ev": 2.63}, {"from_charge": "0", "to_charge": "−1", "above_valence_edge_in_hse06_ev": 3.7, "below_conduction_edge_in_hse06_ev": 0.03}, {"from_charge": "−1", "to_charge": "0", "above_valence_edge_in_hse06_ev": 1.33, "below_conduction_edge_in_hse06_ev": 2.39}, {"from_charge": "−1", "to_charge": "−2", "above_valence_edge_in_hse06_ev": 4.0, "below_conduction_edge_in_hse06_ev": -0.28, "notes_on_hse06": ["Here it lies within the conduction band."]}, {"from_charge": "−2", "to_charge": "−1", "above_valence_edge_in_hse06_ev": 2.43, "below_conduction_edge_in_hse06_ev": 1.3}], "u_by_charge_in_hse06_ev": {"+1": 0.97, "0": 0.67, "−1": 0.74}, "states_in_hse06": [{"charge": "+2", "unpaired_electrons": 0, "carriers": "on or beside the defect", "lowest_of_the_charges_tried_at_fermi_levels": "below 0.83 eV", "formation_energy_in_r2scan_ev": 5.39, "correction_included_in_hse06_ev": 1.18, "bonds_of_the_added_Ir": "N at 1.90, N at 1.90, N at 1.92, N at 1.93 Å", "other_minima": [{"uncorrected_energy_over_this_in_hse06_ev": 0.61, "unpaired_electrons": 2}], "unpaired_electrons_tried_in_either_method": [0, 2, 4], "starts": {"HSE06": 2, "r²SCAN": 18}, "largest_force_ev_per_angstrom": 0.018}, {"charge": "+1", "unpaired_electrons": 1, "carriers": "on or beside the defect", "lowest_of_the_charges_tried_at_fermi_levels": "above 0.83 eV and below 1.80 eV", "formation_energy_in_r2scan_ev": 5.76, "correction_included_in_hse06_ev": 0.39, "bonds_of_the_added_Ir": "N at 1.94, N at 1.96, N at 1.98, N at 2.00 Å", "atoms_with_most_spin": [{"atom": "Ir108", "spin": 0.57}, {"atom": "N83", "spin": 0.1, "from_the_added_atom_angstrom": 2.0, "bonds": "Al at 1.88, Al at 1.91, Al at 1.93, Ir at 1.96 Å"}], "other_minima": [{"uncorrected_energy_over_this_in_hse06_ev": 0.99, "unpaired_electrons": 3}], "unpaired_electrons_tried_in_either_method": [1, 3, 5], "starts": {"HSE06": 2, "r²SCAN": 14}, "largest_force_ev_per_angstrom": 0.018, "relaxed_positions_of_atoms_that_moved_over_0.15_angstrom": {"N83": [2.09, 2.48, 9.99], "N106": [5.75, 2.55, 0.24], "Ir108": [3.79, 2.6, 0.66]}}, {"charge": "0", "unpaired_electrons": 0, "carriers": "on or beside the defect", "lowest_of_the_charges_tried_at_fermi_levels": "above 1.80 eV and below 2.47 eV", "formation_energy_in_r2scan_ev": 7.08, "bonds_of_the_added_Ir": "N at 1.98, N at 1.99, N at 2.05, N at 2.08 Å", "other_minima": [{"uncorrected_energy_over_this_in_hse06_ev": 0.22, "unpaired_electrons": 0}, {"uncorrected_energy_over_this_in_hse06_ev": 0.36, "unpaired_electrons": 2}], "unpaired_electrons_tried_in_either_method": [0, 2, 4], "starts": {"HSE06": 3, "r²SCAN": 14}, "largest_force_ev_per_angstrom": 0.025, "relaxed_positions_of_atoms_that_moved_over_0.15_angstrom": {"N83": [1.96, 2.47, 9.89], "N90": [4.09, 3.7, 2.28], "N106": [5.71, 2.59, 0.31], "Ir108": [3.66, 2.72, 0.6]}}, {"charge": "−1", "unpaired_electrons": 1, "carriers": "on or beside the defect", "lowest_of_the_charges_tried_at_fermi_levels": "above 2.47 eV and below 3.22 eV", "formation_energy_in_r2scan_ev": 8.85, "correction_included_in_hse06_ev": -0.03, "bonds_of_the_added_Ir": "N at 1.94, N at 1.95, N at 1.98, Al at 2.48 Å", "atoms_with_most_spin": [{"atom": "Ir108", "spin": 0.62}, {"atom": "N56", "spin": 0.11, "from_the_added_atom_angstrom": 1.9, "bonds": "Al at 1.82, Al at 1.85, Ir at 1.94, Al at 1.95 Å"}, {"atom": "N90", "spin": 0.1, "from_the_added_atom_angstrom": 2.0, "bonds": "Al at 1.89, Al at 1.91, Al at 1.93, Ir at 1.95 Å"}], "unpaired_electrons_tried_in_either_method": [1, 3], "starts": {"HSE06": 1, "r²SCAN": 12}, "largest_force_ev_per_angstrom": 0.024, "relaxed_positions_of_atoms_that_moved_over_0.15_angstrom": {"N56": [3.56, 0.89, 1.95], "N83": [2.0, 2.5, 9.8], "N101": [0.32, 2.29, 2.75], "N106": [5.76, 2.55, 0.18], "Ir108": [3.18, 2.55, 1.01]}}, {"charge": "−2", "unpaired_electrons": 0, "carriers": "on or beside the defect", "lowest_of_the_charges_tried_at_fermi_levels": "above 3.22 eV", "formation_energy_in_r2scan_ev": 11.52, "correction_included_in_hse06_ev": 0.33, "bonds_of_the_added_Ir": "N at 1.99, N at 2.02, N at 2.03, Al at 2.38 Å", "other_minima": [{"uncorrected_energy_over_this_in_hse06_ev": 0.49, "unpaired_electrons": 2}], "unpaired_electrons_tried_in_either_method": [0, 2, 4], "starts": {"HSE06": 2, "r²SCAN": 13}, "largest_force_ev_per_angstrom": 0.031, "relaxed_positions_of_atoms_that_moved_over_0.15_angstrom": {"N56": [3.58, 0.94, 1.98], "N83": [1.89, 2.51, 9.71], "N90": [4.01, 3.65, 2.39], "N101": [0.3, 2.29, 2.78], "N106": [5.77, 2.55, 0.18], "Ir108": [3.08, 2.6, 0.93]}}]}